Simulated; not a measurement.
{"formula": "Sr3Ga2(SeO3)6", "space_group": "R-3c", "property": "spin–orbit splittings at the band edges", "method": {"name": "r²SCAN with spin–orbit coupling", "program": "dft", "known_error": "In our tests on 11 semiconductors with no atom heavier than tellurium, r²SCAN's split-off energies were typically 5% under the measured ones (in Carrier and Wei, arXiv:cond-mat/0403409), while its gaps are usually too narrow, and its spin splittings have had only one test against measurement (Sakano et al., arXiv:1205.3005)."}, "notes": ["The bands, and so the gap, were made self-consistent with spin–orbit coupling, with no atom moved.", "The crystal has an inversion, which with time reversal keeps every level twofold, so no band's spins are split.", "Coordinates of k are in the reciprocal axes of the conventional cell.", "The remaining notes are on the crystal's structure and ground state.", "The gap in r²SCAN is typically 20 to 30% too narrow, by our tests."], "structure": {"cell": {"a": 8.781, "c": 38.931}, "sites": [["Sr", "18e", 0.4131, 0, 0.25], ["Ga", "6a", 0, 0, 0.25], ["Ga", "6b", 0, 0, 0], ["Se", "36f", 0.0007, 0.2833, 0.6953], ["O", "36f", 0.0335, 0.1918, 0.0313], ["O", "36f", 0.0607, 0.2376, 0.3874], ["O", "36f", 0.0939, 0.2114, 0.2199]], "relaxed_in": "r²SCAN", "starting_structure": "a guess, made by putting other elements into another crystal's structure, and relaxing or resizing it with learned potentials"}, "values": {"r²SCAN_gap_without_the_coupling_eV": 4.36, "r²SCAN_gap_with_the_coupling_eV": 4.36, "valence_top_at": "zone-boundary point k = (0, 0.5, 1)", "conduction_bottom_at": "near k = (0, 0, 0.5)", "valence_spin_splitting_meV": 0, "valence_spin_splitting_coefficient_α_eV_Å": 0, "conduction_spin_splitting_meV": 0, "conduction_spin_splitting_coefficient_α_eV_Å": 0}, "ground_state": {"method": "r²SCAN", "program": "dft", "energy_above_hull_meV_per_atom": 0, "magnetic_order": "none"}, "notes_on_the_results": {"notes": ["Without the coupling, neither edge is a threefold level that lies clear of the other bands, so no split-off energy is given."]}, "run_times": {"this_property": ["r²SCAN+SOC single point with band energies (58 atoms, 16 k-points, with a search for the band edges over many further k-points): 65 s on 16 vCPUs (AMD EPYC)."]}}